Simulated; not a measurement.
{"formula": "RuIn3", "space_group": "P4_2/mnm", "property": "point defect", "of": {"defect": "Sn on In's site", "site": ["In", "8j", 0.3449, 0.3449, 0.2636]}, "method": {"name": "r²SCAN supercell at one k-point, searched from several starting structures in PBEsol, corrected for its size, and set against HSE06's band edges", "program": "VASP 6.6.1, with our DFT code for the band edges and the permittivity, and pydefect 0.10.1 for the correction", "known_error": "Twenty donors' levels were 0.15 eV from measured ones on average, but the seven deeper than 0.1 eV were 0.4 off and the worst 1.4; formation energies were 0.5 eV off for Schottky and Frenkel pairs, nearly all in halides, and a like calculation of neutral oxygen vacancies was 0.8 eV off."}, "notes": ["Charges from +1 to −1 were calculated, in a supercell of 48 atoms whose images lie 9.9 Å apart. There, at one mean-value k-point, away from Γ, VASP relaxed nine defect structures with PBEsol, and then, with r²SCAN, the best at each charge that the defect held. A relaxation stops, often at its first step in the second functional, once it is predicted to gain under 4 meV more in the first or 8 meV in the second, and that gain is counted. One that runs out of steps may have up to 50 meV left. The size correction (after Kumagai and Oba) uses a static permittivity of 35 to 39 by axis. Of two sites it is on the one that is lowest at a charge of +1, by 0.13 eV in PBEsol. Its other charges were started only there, and on another site its levels may differ.", "This method has missed carriers that trap themselves on low-spin Co in its oxides, so it may miss one on Ru here, and a level near a band edge may in truth be deeper.", "The remaining notes are on the crystal's structure and ground state.", "In an intermetallic compound, boride, carbide or silicide of a transition metal, the gap in r²SCAN can be too wide as well as too narrow."], "caution": "Some of these results are doubtful; see the notes after them.", "values": {"host_band_gap_eV": 0.56, "stable_charges": [1, 0], "transition_levels": [{"charges": "+1/0", "above_valence_band_eV": 0.54, "below_conduction_band_eV": 0.02, "kind": "probably a shallow donor"}], "formation_energy_with_fermi_level_at_valence_band_top_eV": {"+1": -0.34, "0": 0.2}, "formation_energy_with_fermi_level_in_mid_gap_eV": -0.05, "growth_for_these_energies": {"favours_the_defect": "most", "chemical_potentials_from_elements_at_0_K_eV": {"Sn": 0.0, "In": -0.14}, "in_equilibrium_with": ["elemental Sn", "solid Ru₃Sn₇ from the Materials Project"]}, "unpaired_electrons": {"+1": 0, "0": 1}}, "structure": {"cell": {"a": 7.023, "c": 7.298}, "sites": [["Ru", "4f", 0.1561, 0.1561, 0], ["In", "4c", 0, 0.5, 0], ["In", "8j", 0.3449, 0.3449, 0.2636]], "relaxed_in": "r²SCAN", "starting_structure": "a calculated one from the Materials Project"}, "ground_state": {"method": "r²SCAN", "program": "our DFT code", "energy_above_hull_meV_per_atom": 0, "magnetic_order": "none"}, "notes_on_the_results": {"notes": ["Aligned by the mean electrostatic potential, HSE06's valence-band top lies 0.14 eV below r²SCAN's, and its conduction-band bottom 0.03 eV above r²SCAN's, whose gap is 0.40 eV with the supercell's settings. Unless it is said below, a deep level stays put while those edges move, so its depth changes by that edge's shift.", "At a charge of 0 the electron has a wide orbital made of the band's own states, so that electron's energy is counted from the conduction-band bottom, and moves with it from r²SCAN to HSE06.", "At a charge of +1, it has 3 Ru at 2.64 to 2.73 Å and 3 In at 3.11 to 3.19 Å, where In had 3 Ru at 2.69 to 2.78 Å and 3 In at 3.08 to 3.17 Å. At a charge of 0, with one unpaired electron and 70% of the atoms' spin on four Ru, it has 3 Ru at 2.66 to 2.75 Å and 3 In at 3.09 to 3.18 Å, where In had 3 Ru at 2.69 to 2.78 Å and 3 In at 3.08 to 3.17 Å.", "With the Fermi level at the valence-band top, the formation energy is 0.93 eV at a charge of −1. By these runs that charge is never stable, and in a larger cell the defect may not keep it.", "With the Fermi level less than 0.34 eV above the valence-band top its energy is below zero, so it would form until it had pushed the Fermi level back.", "The level (+1/0) is probably shallow, since nearly all of its depth is the correction for the cell's size. Only the nearest neighbours are listed, so longer bonds may be left out."]}, "run_times": {"this_property": ["Our DFT code, r²SCAN single point (16 atoms, 36 k-points): 10 s on 4 vCPUs (AMD EPYC).", "Our DFT code, HSE06 single point with band energies (16 atoms, 54 k-points, bands at 7 k-points): 4.2 min on 16 vCPUs (AMD EPYC).", "Our DFT code, r²SCAN single point with band energies (16 atoms, 54 k-points, bands at 4 k-points): 9 s on 4 vCPUs (AMD EPYC).", "Our DFT code, r²SCAN DFPT Γ-point phonons, permittivity and Born charges with their ground state (16 atoms, 108 k-points, 108-point k-mesh for the density and further k-points of its own for the field's response): 2.0 min on 16 vCPUs (AMD EPYC).", "pydefect, finite-size charge corrections, 9 runs: 2 to 3 s each on 4 vCPUs (AMD EPYC), summing to 24 s.", "Its runs, timed or not, include those on the perfect crystal, and any on an element, but not those behind its hull of competing phases."]}}